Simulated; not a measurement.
{"formula": "Ba2NiWO6", "space_group": "Fm-3m", "property": "the elastic constants, and the bulk, shear and Young's moduli, in HSE06+D3", "method": {"name": "small strains in HSE06, starting from the crystal as relaxed in HSE06+D3", "program": "dft", "run_in": "HSE06+D3", "as_run": ["The DFT code strained the relaxed crystal in HSE06+D3. Its stresses aren't corrected for its coarse k-mesh, since we make no such correction for a magnetic insulator."], "in_general": "The crystal is relaxed in HSE06, with D3 dispersion if its ground state is in HSE06+D3 or has layers, chains or molecules, and strained slightly along each independent direction, in its magnetic order. Each cell's atoms are relaxed on a coarse k-mesh, and r²SCAN's change of stress on a fine one corrects for that, except in magnetic, correlated or nearly gapless insulators. The moduli are Hill's means at 0 K. The DFT code relaxes the crystal and each strained cell's atoms, and gives the stresses. Our own scripts combine them and fit the constants."}, "notes": ["The DFT code strained the relaxed crystal in HSE06+D3. Its stresses aren't corrected for its coarse k-mesh, since we make no such correction for a magnetic insulator."], "values": {"bulk_modulus_in_HSE06+D3_in_GPa": 155, "shear_modulus_in_HSE06+D3_in_GPa": 84, "Young's_modulus_in_HSE06+D3_in_GPa": 214}, "structure": {"cell": {"a": 7.99}, "sites": [["Ba", "8c", 0.25, 0.25, 0.25], ["Ni", "4a", 0, 0, 0], ["W", "4b", 0.5, 0.5, 0.5], ["O", "24e", 0.2608, 0, 0]], "relaxed_in": "HSE06+D3", "starting_structure": "a measured one from the Crystallography Open Database"}, "notes_on_the_results": {"notes": ["Elastic constants in GPa (atoms relaxed under strains of about 1%, averaged over magnetic domains): C₁₁ = 245, C₁₂ = 110, C₄₄ = 97.7.", "A polycrystal, by Hill's mean: bulk modulus 155 GPa, shear modulus 84.2 GPa, Young's modulus 214 GPa, Poisson's ratio 0.27."]}, "run_times": {"this_calculation": ["HSE06+D3 relaxation in a fixed cell for the elastic constants, 5 runs (20 atoms, 16 k-points, spin-polarised): from 27 s (2 steps) to 51 s (4 steps) on 16 vCPUs (AMD EPYC), summing to 3.3 min."]}}